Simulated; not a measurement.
{"formula": "CuAlTeS", "space_group": "Cc", "property": "orbital make-up of the electronic states", "method": {"name": "r²SCAN, with Löwdin's projections of the states", "program": "our DFT code", "known_error": "In our tests on 61 crystals, our DFT code and VASP agreed within 0.05 eV on a centre and 1 point on a share nine times in ten, but another choice of orbitals often changes a share by 10 to 60% of itself, and typically moves a centre by 0.1 eV, or by 0.3 for an early metal's d and 0.7 for a metal's p."}, "notes": ["Our DFT code projects the states on free atoms' orbitals, made orthogonal by Löwdin's method, and our own script averages over energy, so counts and shares are approximate.", "A shell's centre is the mean energy of the middle 80% of its filled states, over all its element's atoms, and its marks are the means around their 10% and 90% points. Its count includes its share of the bonds, so a formally empty shell has one too.", "Energies are from the valence-band top, and states are counted down to −12 eV, or −17 for Al 3p, Te 5s, Te 5p and S 3p. A shell may have gaps between its marks, so its centre is a mean and needn't be a level. Weight in a distant band can pull a mark far out, and the centre too.", "The shares of the highest filled and the lowest empty state are means over any states that are degenerate with them. Those within 0.3 eV can differ, since a flatter band nearby can outweigh that state.", "The rest of the states lies in shells that aren't named, such as most elements' outer s, or in no orbital, as between the atoms. At the lowest empty state it is so large that the named shells are a poor description. Most metals' empty p shells aren't projected on, so their neighbours' counts and shares take in part of that weight.", "These states are calculated without spin–orbit coupling, which would split Te 5p.", "The remaining notes are on the crystal's structure and ground state.", "r²SCAN puts Cu's and Ag's filled d levels too high, so such a compound's gap is typically 0.6 to 1.1 eV too narrow, and can close."], "values": {"filled_shells": {"Cu 3d": {"electrons_per_atom": 9.8, "centre_eV": -1.87, "lower_mark_eV": -3.5, "upper_mark_eV": -0.8}, "Al 3p": {"electrons_per_atom": 1.7, "centre_eV": null, "lower_mark_eV": null, "upper_mark_eV": -1.8}, "Te 5s": {"electrons_per_atom": 1.7, "centre_eV": -11.66, "lower_mark_eV": -12.1, "upper_mark_eV": -7.7}, "Te 5p": {"electrons_per_atom": 4.6, "centre_eV": -3.09, "lower_mark_eV": -5.6, "upper_mark_eV": -0.6}, "S 3p": {"electrons_per_atom": 4.8, "centre_eV": -4.57, "lower_mark_eV": -6.5, "upper_mark_eV": -1.6}}, "shares_within_0.3_eV_of_the_valence_band_top_percent": {"Cu 3d": 42, "Te 5p": 34, "S 3p": 17, "Al 3p": 2, "the rest": 4}, "shares_within_0.3_eV_of_the_conduction_band_bottom_percent": {"Al 3p": 48, "Te 5s": 6, "Te 5p": 5, "Cu 3d": 4, "S 3p": 3, "the rest": 34}, "shares_of_the_highest_filled_state_percent": {"Cu 3d": 42, "Te 5p": 30, "S 3p": 24, "Al 3p": 1, "the rest": 3}, "shares_of_the_lowest_empty_state_percent": {"Te 5s": 13, "Te 5p": 4, "Al 3p": 2, "S 3p": 1, "Cu 3d": 1, "the rest": 79}}, "structure": {"cell": {"a": 8.003, "b": 8.001, "c": 6.83, "beta": 124.73}, "sites": [["Cu", "4a", 0, 0.1511, 0], ["Al", "4a", 0.0449, 0.3941, 0.4986], ["Te", "4a", 0.148, 0.121, 0.7497], ["S", "4a", 0.15, 0.3788, 0.249]], "relaxed_in": "r²SCAN", "starting_structure": "a calculated one from the Open Quantum Materials Database"}, "ground_state": {"method": "r²SCAN", "program": "our DFT code", "energy_above_hull_meV_per_atom": 45, "magnetic_order": "none"}, "notes_on_the_results": {"notes": ["Part of Al 3p lies far down, among the s bands, which pull its lower mark down to −13.8 eV, and can pull its centre too, which comes out at −6.30 eV, so neither is given as a value."]}, "run_times": {"this_property": ["Our DFT code, r²SCAN single point with density of states (8 atoms, 5×5×5 k-mesh, 1,210-point k-mesh for the density of states): 29 s on 16 vCPUs (AMD EPYC)."]}}